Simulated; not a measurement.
{"formula": "Tl2VI2Br4", "space_group": "Immm", "property": "effective masses", "method": {"name": "r²SCAN+U+rVV10 without spin–orbit coupling or phonons, as the bare bands' conductivity masses, averaged over each edge's carriers at 300 K", "program": "The DFT code and BoltzTraP2 26.3.1"}, "notes": ["A carrier's mass is the harmonic mean over directions.", "The distance to the next band is the least at one k-point, among the states within 0.1 eV of the edge.", "The masses are averaged over magnetic domains.", "Spin–orbit coupling on its heavy atoms can change the masses markedly.", "The moments are held in their order, which a real crystal may have lost at 300 K. Another order, even of nearly the same energy, can halve or double a heavy mass.", "These masses can depend strongly on the U, and with the same U two codes differed by a quarter in one of our tests. Real carriers in such a crystal may hop as small polarons, which are left out.", "The remaining notes are on the crystal's structure and ground state.", "In our tests on five chlorides and bromides, the gap in r²SCAN with a U was up to 1.5 eV too narrow.", "r²SCAN+U+rVV10 can choose the wrong magnetic order, or give one to a crystal that really has none.", "A U can give moments to a compound with one d electron that really has none, as it does the metal SrVO₃, and VO₂, whose ions really pair.", "With a U, an order of the d orbitals can distort a crystal far more than it really does."], "caution": "Some of these results are doubtful; see the notes after them.", "values": {"electron_mass_mₑ": 8.9, "electron_masses_by_direction_mₑ": {"along b": 8.3, "along a": 9.0, "along c": 9.3}, "electron_density_of_states_mass_mₑ": 8.7, "effective_density_of_conduction_states_at_300_K_per_cm3": 6.4e+20, "distance_to_the_next_conduction_band_of_its_spin_eV": 0.0, "hole_mass_mₑ": 1.0, "hole_masses_by_direction_mₑ": {"along b": 0.75, "along a": 0.96, "along c": 1.6}, "hole_density_of_states_mass_mₑ": 1.6, "effective_density_of_valence_states_at_300_K_per_cm3": 5.2e+19, "distance_to_the_next_valence_band_of_its_spin_eV": 0.14}, "structure": {"cell": {"a": 7.181, "b": 7.183, "c": 11.197}, "sites": [["Tl", "4i", 0, 0, 0.2192], ["V", "2b", 0, 0.5, 0.5], ["I", "4j", 0.5, 0, 0.246], ["Br", "8n", 0.2572, 0.2407, 0]], "relaxed_in": "r²SCAN+U+rVV10 (U = 1 eV on V)", "starting_structure": "a calculated one from the Alexandria database"}, "ground_state": {"method": "r²SCAN+U+rVV10", "program": "dft", "energy_above_hull_meV_per_atom": 79, "magnetic_order": "antiferromagnetic"}, "notes_on_the_results": {"notes": ["The gap of these bands, 0.47 eV, is well under HSE06's, 1.16, but HSE06 can overstate the gaps of such compounds, so either may be the nearer.", "The real crystal may be a metal, without these band edges.", "The magnetic cell is twice as large as the crystal's primitive cell. That folds the bands, so the next band can be the same one, brought from another wavevector.", "The remaining notes are on the crystal's structure and ground state.", "The crystal's relaxation began in space group I4/mmm with 9 atoms in the primitive cell, and didn't keep that symmetry.", "The spins lie 7.2 Å or more apart and hardly couple, so they would be paramagnetic at all but the lowest temperatures."], "on_the_method": {"known_error": "We have no test on magnets or on bands as narrow as its electrons', whose masses depend strongly on the functional and the U, and whose real carriers often hop as small polarons."}}, "run_times": {"this_property": ["r²SCAN+U+rVV10 single point with band energies, 5 runs (18 atoms, 64 k-points, spin-polarised): from 35 s (bands at 33 k-points) to 3.5 min (bands at 320 k-points) on 16 vCPUs (Intel Xeon), summing to 11 min.", "BoltzTraP2, band interpolation and Boltzmann transport (18 atoms, 16 bands, 483 irreducible k-points): 5 s on 4 vCPUs (AMD EPYC).", "Together these used 3.0 vCPU-hours."]}}